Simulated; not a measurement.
{"formula": "Ba3Cu2Al9", "space_group": "Immm", "property": "optical response and colour of a metal", "method": {"name": "r²SCAN", "program": "dft", "known_error": "In our tests on 21 metals, its reflectance near 633 nm missed the measured one by 4 percentage points in the median, but by 19 to 28 in copper, TiN and AuAl₂, and in an earlier test by 38 in VN."}, "notes": ["The spectrum is that of independent particles, without local fields or spin–orbit coupling. The free electrons' damping isn't calculated, but taken as 0.1 eV. The transitions between bands are smeared by 0.1 eV, and their lifetimes, which would smooth peaks and dips, are left out.", "A reflectance is a flat surface's at normal incidence, and the colour is that of its mirror reflection in daylight. They and ε are means over polarisations. The film is free-standing and has that mean ε, and the sunlight is AM1.5G. The sphere is far smaller than the wavelength, and a value for a range is a mean over photon energy. The dip is the lowest clear local minimum from 390 to 750 nm, and its place is only rough.", "The lowest plasmon is taken as the first energy at which ε₁ rises through zero with an ε₂ under 2, or under 5 if that zero is sharp. The strongest peak of energy loss can lie far higher. Over 8 eV ε₁ often grazes zero, so the plasmon can be many eV wide, and another zero could have counted. Its energy hasn't been tested against measurement."], "structure": {"cell": {"a": 4.318, "b": 12.033, "c": 12.625}, "sites": [["Ba", "2a", 0, 0, 0], ["Ba", "4i", 0, 0, 0.2916], ["Cu", "4h", 0, 0.2131, 0.5], ["Al", "2d", 0.5, 0, 0.5], ["Al", "8l", 0, 0.303, 0.1061], ["Al", "8l", 0, 0.3051, 0.3193]], "relaxed_in": "r²SCAN", "starting_structure": "a calculated one from the Alexandria database"}, "values": {"unscreened_plasma_energy_of_free_electrons_eV": 2.87, "least_unscreened_plasma_energy_over_polarisations_eV": 2.41, "polarisation_of_plasmon_and_onset": "along a", "lowest_plasmon_eV": 11.59, "interband_onset_eV": null, "reflectance_percent": {"450 nm": 61, "550 nm": 59, "633 nm": 57, "650 nm": 57}, "permittivity_at_633_nm": {"ε1": 1.4, "ε2": 27}, "dip_in_reflectance": {"wavelength_nm": 690, "reflectance_percent": 56}, "interband_ε2": {"0.5 eV": 59, "0.75 eV": 49, "1 eV": 33, "1.25 eV": 27, "1.5 eV": 26, "2 eV": 27, "3 eV": 13, "5 eV": 5.4}, "colour_CIELAB": {"L*": 81, "a*": -1, "b*": -2, "C*": 2}, "sunlight_absorbed_by_an_opaque_piece_percent": 40, "daylight_through_a_10_nm_film_percent": 17, "width_of_hyperbolic_range_eV": 0.0, "absorption_of_a_small_sphere_in_water_um2_per_um3": {"400 to 700 nm": 14, "700 to 1350 nm": 5.0}, "mean_interband_ε2_from_800_to_2500_nm": 37}, "ground_state": {"method": "r²SCAN", "program": "dft", "energy_above_hull_meV_per_atom": 96, "magnetic_order": "none"}, "notes_on_the_results": {"notes": ["The free electrons' plasma energy is 2.87 eV (3.3 along a, 2.8 along b and 2.4 along c). The plasmon is given for light polarised along a, where the crystal conducts best. That polarisation's ε₁ first rises through zero at 0.81 eV, but with an ε₂ of 33 that is too damped to count as a plasmon. The lowest zero that is sharp, or has little loss, is the plasmon at 11.59 eV.", "For light polarised along a, the ε₂ of the transitions between bands is already over 1 at 0.3 eV, the lowest energy that is looked at, so no onset is given. A clear window, in which it stays under 1 just above the plasmon, is looked for only where the plasmon lies under 5 eV.", "At 633 nm, by axis, ε is 0.66 + 29i along a, −0.55 + 19i along b and 4.0 + 32i along c. Depending on the polarisation, it reflects 59% along a, 53% along b and 59% along c, a contrast of 6 points.", "The absorption of a small sphere of it in water has no strong, clear peak between 0.5 and 5 eV, but rises to 97 μm² per μm³ by 5 eV. The sphere's plasmon needs ε₁ near −3.5 and a small ε₂.", "From 0.3 eV, the lowest energy that is looked at, to 1.21 eV, ε₁ is negative for one polarisation and positive for another, and that is the widest of several such stretches. But to count as hyperbolic it has to be larger in size than ε₂ in both, and no such range is 0.05 eV wide. Within that stretch it comes nearest at 0.60 eV, where ε is −14 + 43i along a, −3.1 + 58i along b and 12 + 68i along c."]}, "run_times": {"this_property": ["r²SCAN single point with independent-particle optics (14 atoms, 180 k-points, 90-point k-mesh for the optics, 156 bands, k·p interpolation between the k-points): 2.4 min on 4 vCPUs (Intel Xeon)."]}}